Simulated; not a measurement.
{"formula": "Hg3CdS4", "space_group": "Pmn2_1", "property": "doping limits", "method": {"name": "r²SCAN+rVV10 supercells of the charged native defects, at one k-point, corrected for their size, and set against HSE06's band edges", "program": "VASP 6.6.1, with our DFT code for the band edges and the permittivity, and pydefect 0.10.1 for the correction", "known_error": "Where two crystals' limits differed by 0.75 eV or more, the one with the lower value had reached the higher measured carrier density in 26 of 26 p-type pairs, mostly against three oxides, and 36 of 47 n-type ones, and in wide gaps the limits can be too hopeful by 0.7 eV or more."}, "notes": ["A limit is the Fermi level at which the first of these native defects costs nothing, and says nothing of whether a dopant dissolves or is shallow."], "caution": "Some of these results are doubtful; see the notes after them.", "values": {"host_band_gap_eV": 0.89, "p_type_limit_above_valence_band_eV": null, "n_type_limit_below_conduction_band_eV": -0.74, "growth_for_these_limits": "the best for each doping"}, "structure": {"cell": {"a": 8.323, "b": 7.209, "c": 6.791}, "sites": [["Hg", "2a", 0, 0.1672, 0], ["Hg", "4b", 0.2497, 0.3333, 0.4999], ["Cd", "2a", 0, 0.8327, 0.4997], ["S", "2a", 0, 0.1641, 0.6231], ["S", "2a", 0, 0.8332, 0.1262], ["S", "4b", 0.2486, 0.6673, 0.6229]], "relaxed_in": "r²SCAN+rVV10", "starting_structure": "a calculated one from the Alexandria database"}, "ground_state": {"method": "r²SCAN+rVV10", "program": "our DFT code", "energy_above_hull_meV_per_atom": 36, "magnetic_order": "none"}, "notes_on_the_results": {"notes": ["The limits are from vacancies of Hg, Cd and S; interstitial Hg, Cd and S; the antisites S on Hg, S on Cd, Hg on S and Cd on S. Net charges are in brackets, with any spin. With its electrons paired, each is taken at its usual charges, or, if it has none, at growing charges of both signs, up to one that is too great for it, and beyond 4 only as far as its ions' full charges lead. Unpaired electrons are tried where one of those states has a level for them. A listed state needn't be the defect's stable one anywhere in the gap, and at a high charge may include carriers that the host traps beside it. The supercell has 48 atoms, and its images lie 9.9 Å apart. There, at one mean-value k-point, away from Γ, VASP relaxed 85 defect structures with PBEsol, and then, with r²SCAN+rVV10, each defect's best at each charge that it held. A relaxation stops, often at its first step in the second functional, once it is predicted to gain under 4 meV more in the first or 8 meV in the second, and that gain is counted. One that runs out of steps may have up to 50 meV left. The size correction (after Kumagai and Oba) uses a static permittivity of 15.6 to 16.8 by axis, from our DFT code's perturbation theory with r²SCAN. That functional gives this crystal a direct gap of only 0.31 eV, so the permittivity is a rough one, from a coarse k-mesh that avoids the points of high symmetry.", "Aligned by the mean electrostatic potential, HSE06's valence-band top lies 0.34 eV below r²SCAN+rVV10's, and its conduction-band bottom 0.29 eV above r²SCAN+rVV10's, whose gap is 0.26 eV with the supercell's settings. These values leave out spin–orbit coupling, which narrows the ground state's gap by 0.04 eV. The chemical potentials are bounded by the crystal's competing phases, calculated in our DFT code with r²SCAN+rVV10 at 0 K. Any lower form of its own formula is ignored. These energies put the crystal 36 meV per atom above its competing phases of other formulas, so it is taken as level with them, which narrows the chemical potentials' range or fixes them.", "p-type limit: not settled, since the whole cell rearranged around Cd on S (4+), which might pin first. The structures that did settle put it at −0.07 eV or more, counted from the valence-band top into the gap. Only with the Fermi level at that value would interstitial Cd (2+) cost nothing. This is with chemical potentials, counted from the elements at 0 K, of −0.48 eV for Hg, −1.57 eV for Cd and 0.00 eV for S, in equilibrium with elemental S, solid CdS from the Materials Project and solid HgS from the Materials Project.", "In that growth, with the Fermi level at the valence-band top, the formation energies, in the order in which the donors would pin it, are 0.14 eV for interstitial Cd (2+), 0.24 eV for the S vacancy (2+), 0.32 eV for Hg on S (2+), 0.33 eV for interstitial Hg (2+), 0.64 eV for S on Cd (2+), 0.69 eV for S on Hg (2+), 1.87 eV for Cd on S (2+), 0.98 eV for S on Cd (+, spin 1/2), 0.99 eV for S on Hg (+, spin 1/2), 1.28 eV for interstitial Hg (+, spin 1/2), 2.01 eV for interstitial Cd (+, spin 1/2) and 3.09 eV for Cd on S (+, spin 1/2). Interstitial Cd (2+) has 6 S at 2.64 to 3.08 Å, 1 Cd at 3.06 Å and 2 Hg at 3.11 Å.", "n-type limit: −0.74 eV, counted from the conduction-band bottom into the gap, and so inside the band. Only with the Fermi level there would the Cd vacancy (2−) cost nothing. This is with chemical potentials, counted from the elements at 0 K, of 0.00 eV for Hg, −1.09 eV for Cd and −0.48 eV for S, in equilibrium with elemental Hg, solid CdS from the Materials Project and solid HgS from the Materials Project.", "In that growth, with the Fermi level at the conduction-band bottom, the formation energies, in the order in which the acceptors would pin it, are 1.48 eV for the Cd vacancy (2−), 1.50 eV for the Hg vacancy (2−), 2.02 eV for the S vacancy (2−), 5.58 eV for Hg on S (4−), 2.94 eV for Hg on S (2−), 4.72 eV for Hg on S (3−, spin 1/2), 1.65 eV for the S vacancy (−, spin 1/2), 3.30 eV for Cd on S (2−), 7.44 eV for Cd on S (4−), 3.76 eV for interstitial S (2−), 1.92 eV for the Cd vacancy (−, spin 1/2), 2.72 eV for Hg on S (−, spin 1/2) and 3.45 eV for interstitial S (−, spin 1/2). Where a defect costs more at a greater charge, by these energies it never takes that charge with the Fermi level in the gap. For a lower form of Hg on S (4−) and a lower form of Cd on S (4−) there is only a rough estimate from PBEsol, by which each would pin the Fermi level later. Around the Cd vacancy (2−), its 4 nearest S (at first 2.53 Å away) move about 0.3 Å inwards.", "S on Hg (4+), S on Hg (3+), S on Cd (4+), S on Cd (3+), Hg on S (4+), Hg on S (3+) and the Hg vacancy (−) are left out, since each doesn't hold that charge here, and takes electrons from the valence band or from distant atoms. Cd on S (−) and Cd on S (3−) are left out, since each doesn't hold that charge here, and gives electrons to the conduction band or to distant atoms. Whether a defect holds a charge was tested only in PBEsol or r²SCAN, so a state that is left out might be held with the Fermi level between r²SCAN's band edge and HSE06's. The n-type limit lies beyond r²SCAN's own band edge, so such a state could pin the Fermi level sooner. A hole or an electron in a wide orbital that is made of a band's own states is taken to move with that band's edge from r²SCAN to HSE06. The formation energies above include that change, which is 0.29 eV for interstitial Cd (+, spin 1/2), 0.29 eV for Hg on S (−, spin 1/2), 0.29 eV for Hg on S (3−, spin 1/2) and 0.58 eV for Cd on S (4−). Far inside a band, a charge state that wasn't calculated can form first. So may one that the defect doesn't hold at the band's edge. Such a limit can therefore be too hopeful, by up to about 1 eV.", "Another form of this crystal is 1 meV per atom lower, so this one may be unstable to a distortion that this supercell can't hold.", "The remaining notes are on the crystal's structure and ground state.", "In r²SCAN+rVV10, a gap as narrow as this crystal's is often half the real one, or less."]}, "run_times": {"this_property": ["Our DFT code, r²SCAN single point, 2 runs (16 atoms): 17 s (24 k-points) and 50 s (96 k-points) on 4 vCPUs (AMD EPYC).", "Our DFT code, r²SCAN single point with band energies (16 atoms, 72 k-points, bands at 93 k-points): 28 s on 16 vCPUs (AMD EPYC).", "Our DFT code, r²SCAN single point with band energies (16 atoms, 72 k-points, bands at 4 k-points): 35 s on 4 vCPUs (AMD EPYC).", "Our DFT code, HSE06 single point (16 atoms, 54 k-points): 2.0 min on 32 vCPUs (AMD EPYC).", "Our DFT code, r²SCAN single point with band energies (16 atoms, 54 k-points, bands at 4 k-points): 30 s on 4 vCPUs (AMD EPYC).", "Our DFT code, r²SCAN DFPT permittivity and Born charges with their ground state (16 atoms, 24 k-points): 4.3 min on 16 vCPUs (AMD EPYC).", "Our DFT code, r²SCAN DFPT Γ-point phonons with their ground state (16 atoms, 24 k-points): 37 min on 16 vCPUs (AMD EPYC).", "pydefect, finite-size charge corrections, 111 runs: 2 to 4 s each on 4 vCPUs, summing to 4.0 min.", "Its runs, timed or not, include those on the perfect crystal, and any on an element, but not those behind its hull of competing phases."]}}